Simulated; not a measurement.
{"formula": "Zr6C2NSe3", "space_group": "C2/m", "property": "relaxed structure and formation energy", "method": {"name": "r²SCAN", "program": "dft", "known_error": "On compounds other than oxides and halides in our tests, it missed measured formation enthalpies by 0.06 eV per atom and volumes by 1.6% on average. Its competing phases and elements may have used any of our builds. Put on one zero, their energies agreed within 0.13 meV per atom in nine of ten, but about one magnetic run in fifty ended in another state."}, "notes": ["A learned potential took the relaxation's first steps, and DFT finished it. No distortion of lower symmetry was looked for, except any that an order of spins or orbitals brings, so the crystal may be unstable against one.", "The hull is built from a list of measured and predicted phases of these elements, in the same method. Most of those were relaxed by a learned potential and then loosely by DFT, which in a few left the potential's cell as it was.", "In our tests the cohesive energies of 22 transition metals missed by 0.4 eV per atom on average, and a compound carries its elements' errors in proportion.", "The states at the Fermi level are averaged over about 0.1 eV.", "A label such as Zr1 counts that element's sites, in the structure's order.", "Our list of phases has no other structure of this formula, so none was compared."], "values": {"formation_energy_eV_per_atom": -1.419, "energy_above_hull_meV_per_atom": 92, "cohesive_energy_eV_per_atom": 6.56, "band_gap_eV": 0.0, "states_at_fermi_level_per_eV_per_atom": 0.56, "unenhanced_sommerfeld_coefficient_mJ_per_K2_per_mol_of_atoms": 1.33, "density_g_per_cm3": 6.89, "volume_Å3_per_atom": 16.5, "magnetic_order": "none", "dimensions_of_bonding": 3, "is_polar": false, "nearest_neighbours_Å": {"Zr–C": 2.32, "Zr–N": 2.33, "Zr–Se": 2.81}, "neighbours": {"Zr1": "2 C at 2.32 Å, 1 N at 2.33 Å, 3 Se (1 at 2.81 and 2 at 2.82 Å) and 9 Zr (3 at 3.07, 4 at 3.49 and 2 at 3.50 Å) [ZrC₂NSe₃ octahedron, angles 77 to 97°]", "Zr2": "2 C at 2.32 Å, 1 N at 2.33 Å, 3 Se (1 at 2.81 and 2 at 2.82 Å) and 9 Zr (3 at 3.06 to 3.07 and 6 at 3.49 to 3.50 Å) [ZrC₂NSe₃ octahedron, angles 76 to 98°]", "C": "6 Zr at 2.32 Å", "N": "6 Zr at 2.33 Å", "Se1": "6 Zr (2 at 2.81 and 4 at 2.82 Å)", "Se2": "6 Zr (2 at 2.81 and 4 at 2.82 Å)"}, "lowest_mixture_of_other_formulas": [{"formula": "Zr2CSe", "space_group": "P6_3/mmc", "share_of_atoms": 0.667, "formation_energy_eV_per_atom": -1.39, "structure_is_by_analogy": true}, {"formula": "ZrN", "space_group": "P6_3/mmc", "share_of_atoms": 0.167, "formation_energy_eV_per_atom": -1.953, "structure_is_from": "our own calculations"}, {"formula": "ZrSe", "space_group": "P-6m2", "share_of_atoms": 0.167, "formation_energy_eV_per_atom": -1.554, "structure_is_from": "the Materials Project"}], "energy_above_that_mixture_meV_per_atom": 92}, "structure": {"cell": {"a": 6.051, "b": 10.475, "c": 6.566, "beta": 107.87}, "sites": [["Zr", "4i", 0.2722, 0, 0.8146], ["Zr", "8j", 0.2287, 0.167, 0.1848], ["C", "4g", 0, 0.3335, 0], ["N", "2a", 0, 0, 0], ["Se", "2d", 0, 0.5, 0.5], ["Se", "4h", 0, 0.1677, 0.5]], "relaxed_in": "r²SCAN", "before_relaxation": {"source": "a calculated one from the Alexandria database", "space_group": "C2/m", "cell": {"a": 6.057, "b": 10.491, "c": 6.629, "beta": 107.73}, "sites": [["Zr", "4i", 0.272, 0, 0.8143], ["Zr", "8j", 0.2285, 0.1668, 0.1848], ["C", "4g", 0, 0.3336, 0], ["N", "2a", 0, 0, 0], ["Se", "2d", 0, 0.5, 0.5], ["Se", "4h", 0, 0.168, 0.5]]}}, "notes_on_the_results": {"notes": ["Through its 2 C, 1 N and 3 Se, each Zr shares edges with 12 Zr, and corners with 6 Zr (Zr–C/N/Se–Zr 180°).", "The formation energy is relative to ω-Zr (lower in r²SCAN than its usual form), graphite, N₂ molecules and trigonal Se.", "The ZrN in the mixture lies 16 meV per atom below a measured form, which is in space group Fm-3m (COD 1538058).", "No lower state came from starting with parallel spins."]}, "run_times": {"relaxation_and_ground_state": ["The learned potential PET-MAD, first guess at the structure, which DFT may not use (12 atoms): 21 s on 4 vCPUs (Intel Xeon).", "r²SCAN single point, 2 runs (12 atoms): 20 s (48 k-points, spin-polarised) and 20 s (180 k-points, light settings) on 4 vCPUs (AMD EPYC).", "r²SCAN single point, 3 runs (12 atoms): from 8 s (180 k-points, spin-polarised, light settings) to 11 s (448 k-points) on 16 vCPUs, summing to 30 s.", "r²SCAN relaxation (12 atoms, 192 k-points, 6 steps): 17 s on 16 vCPUs (Intel Xeon).", "r²SCAN single point with band energies (12 atoms, 240 k-points, bands at 366 k-points): 19 s on 16 vCPUs (AMD EPYC).", "Together these used 22 vCPU-minutes."]}}